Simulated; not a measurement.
{"formula": "Zn2Ga2O5", "space_group": "R3m", "property": "relaxed structure and formation energy", "method": {"name": "r²SCAN", "program": "dft", "known_error": "On oxides and halides in our tests, it missed measured formation enthalpies by 0.07 eV per atom and volumes by 1% on average. Its competing phases and elements may have used any of our builds. Put on one zero, their energies agreed within 0.13 meV per atom in nine of ten, but about one magnetic run in fifty ended in another state."}, "notes": ["A learned potential took the relaxation's first steps, and DFT finished it. No distortion of lower symmetry was looked for, except any that an order of spins or orbitals brings, so the crystal may be unstable against one.", "The hull is built from a list of measured and predicted phases of these elements, in the same method. Most of those were relaxed by a learned potential and then loosely by DFT, which in a few left the potential's cell as it was.", "A label such as Zn1 counts that element's sites, in the structure's order.", "The formation energy is relative to hcp Zn, α-Ga and O₂ molecules.", "Our list of phases has no other structure of this formula, so none was compared.", "The gap of an oxide of Zn, Cd, In or tetravalent Sn in r²SCAN is often half the real one."], "values": {"formation_energy_eV_per_atom": -1.84, "energy_above_hull_meV_per_atom": 89, "cohesive_energy_eV_per_atom": 4.38, "band_gap_eV": 1.73, "gap_is_direct": true, "least_direct_gap_eV": 1.73, "density_g_per_cm3": 5.94, "volume_Å3_per_atom": 10.89, "magnetic_order": "none", "dimensions_of_bonding": 3, "is_polar": true, "nearest_neighbours_Å": {"Ga–O": 1.83, "Zn–O": 1.96}, "neighbours": {"Zn1 and Zn2": "4 O at 1.96 to 1.97 Å [ZnO₄ tetrahedron]", "Ga1": "5 O (3 at 1.83 and 2 at 2.00 Å) [GaO₅ trigonal bipyramid]", "Ga2": "6 O (3 at 2.06 and 3 at 2.07 Å) [GaO₆ octahedron, angles 80 to 101°]", "O1": "3 Ga at 1.83 Å", "O2 and O5": "1 Zn at 1.97 Å and 3 Ga at 2.06 to 2.07 Å", "O3 and O4": "3 Zn at 1.96 Å and 1 Ga at 2.00 Å"}, "shortest_distances_of_other_pairs_Å": {"Zn–Zn": 3.18, "Ga–Ga": 3.18, "Zn–Ga": 3.25}, "lowest_mixture_of_other_formulas": [{"formula": "ZnGa2O4", "space_group": "Fd-3m", "share_of_atoms": 0.778, "formation_energy_eV_per_atom": -2.012, "structure_is_from": "the Materials Project"}, {"formula": "ZnO", "space_group": "P6_3mc", "share_of_atoms": 0.222, "formation_energy_eV_per_atom": -1.636, "structure_is_from": "the Materials Project"}], "energy_above_that_mixture_meV_per_atom": 89}, "structure": {"cell": {"a": 3.176, "c": 33.635}, "sites": [["Zn", "3a", 0, 0, 0], ["Zn", "3a", 0, 0, 0.1598], ["Ga", "3a", 0, 0, 0.4133], ["Ga", "3a", 0, 0, 0.5798], ["O", "3a", 0, 0, 0.08], ["O", "3a", 0, 0, 0.2183], ["O", "3a", 0, 0, 0.3538], ["O", "3a", 0, 0, 0.4728], ["O", "3a", 0, 0, 0.9415]], "relaxed_in": "r²SCAN", "before_relaxation": {"source": "a calculated one from the Alexandria database", "space_group": "R3m", "cell": {"a": 3.227, "c": 34.131}, "sites": [["Zn", "3a", 0, 0, 0], ["Zn", "3a", 0, 0, 0.1597], ["Ga", "3a", 0, 0, 0.4132], ["Ga", "3a", 0, 0, 0.5798], ["O", "3a", 0, 0, 0.08], ["O", "3a", 0, 0, 0.2183], ["O", "3a", 0, 0, 0.3538], ["O", "3a", 0, 0, 0.4727], ["O", "3a", 0, 0, 0.9415]]}}, "notes_on_the_results": {"notes": ["Through its 4 O, each Zn shares corners with 6 Zn (Zn–O–Zn 108°) and 6 Ga. Through its 5 O, Ga1 shares corners with 6 Zn and 6 Ga (Ga–O–Ga 120°). Through its 6 O, Ga2 shares edges with 6 Ga, and corners with 6 Zn.", "No moments survive from a start with parallel spins.", "The band gap is direct, at Γ."]}, "run_times": {"relaxation_and_ground_state": ["The learned potential PET-MAD, first guess at the structure, which DFT may not use (9 atoms): 17 s on 4 vCPUs (AMD EPYC).", "r²SCAN single point, 2 runs (9 atoms): 7 s (98 k-points, spin-polarised) and 11 s (432 k-points) on 4 vCPUs (Intel Xeon).", "r²SCAN relaxation (9 atoms, 98 k-points, 5 steps): 6 s on 4 vCPUs (Intel Xeon 6975P-C).", "r²SCAN single point with band energies, 2 runs (9 atoms, 98 k-points): 3 s (bands at 3 k-points) and 14 s (bands at 88 k-points) on 4 vCPUs.", "Together these used 3.9 vCPU-minutes."]}}